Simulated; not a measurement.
{"formula": "C2H10As2N2O4", "space_group": "C2/c", "property": "relaxed structure and formation energy", "method": {"name": "r²SCAN+rVV10", "program": "dft", "known_error": "On molecular and organic crystals with hydrogen in our tests, none with a Hubbard U, it put 14 formation energies 0.1 eV per atom below their measured enthalpies, and made volumes 5% too small, on average. Its competing phases and elements may have used any of our builds. Put on one zero, their energies agreed within 0.13 meV per atom in nine of ten, but about one magnetic run in fifty ended in another state."}, "notes": ["The hull is built from a list of measured and predicted phases of these elements, in the same method. Most of those were relaxed by a learned potential and then loosely by DFT, which in a few left the potential's cell as it was.", "The formation energy leaves out zero-point energy, which matters with so much hydrogen, and in our tests those of compounds rich in N–H bonds lay 0.06 to 0.19 eV per atom below their measured enthalpies.", "An organic compound can lie far above the hull and still keep, since its bonds change only over high barriers.", "The groups are judged by their atoms' distances, and leave out bonds to metals.", "A label such as H1 counts that element's sites, in the structure's order.", "Our list of phases has no other structure of this formula, so none was compared.", "The gap in r²SCAN+rVV10 is typically 20 to 30% too narrow, by our tests."], "values": {"formation_energy_eV_per_atom": -0.634, "energy_above_hull_meV_per_atom": 93, "cohesive_energy_eV_per_atom": 3.93, "band_gap_eV": 3.88, "gap_is_direct": false, "least_direct_gap_eV": 3.94, "density_g_per_cm3": 2.38, "volume_Å3_per_atom": 9.64, "magnetic_order": "none", "covalent_groups_of_non_metals_per_formula_unit": {"C2H10N2": 1}, "dimensions_of_bonding": 1, "is_polar": false, "nearest_neighbours_Å": {"H–N": 1.04, "C–H": 1.09, "H–O": 1.64, "As–O": 1.72}, "neighbours": {"C": "2 H at 1.09 Å (108° apart), 1 N at 1.47 Å and 1 C at 1.52 Å (N–C–C 109°)", "H1 and H2": "1 C at 1.09 Å", "H3 and H4": "1 N at 1.06 Å, facing 1 O at 1.64 to 1.65 Å (N–H···O 170 to 173°)", "H5": "1 N at 1.04 Å, facing 1 O at 1.83 Å (N–H···O 158°)", "As": "3 O (1 at 1.72, 1 at 1.82 and 1 at 1.83 Å) [AsO₃ trigonal pyramid]", "O1": "2 H at 1.64 and 1.65 Å (bonded to other atoms) and 1 As at 1.72 Å", "O2": "2 As at 1.82 and 1.83 Å (123° apart)", "N": "3 H (1 at 1.04 and 2 at 1.06 Å) and 1 C at 1.47 Å"}, "lowest_mixture_of_other_formulas": [{"formula": "(NH4)2CO3·H2O", "space_group": "Pnma", "share_of_atoms": 0.85, "formation_energy_eV_per_atom": -0.855, "structure_is_from": "OQMD"}, {"formula": "As", "share_of_atoms": 0.1}, {"formula": "C", "share_of_atoms": 0.05}], "energy_above_that_mixture_meV_per_atom": 93}, "measured": ["Measured at an unlisted temperature: a = 18.191 Å, b = 4.665 Å, c = 12.785 Å and β = 132.89° (Lee and Harrison, Acta Crystallographica C, 2004; COD 2013926). The relaxed volume is 3.0% smaller. In the measured cell, the relaxed fractional coordinates put every atom but H within 0.08 Å of its measured place, and every H within 0.25 Å. A measured place of H is often rough, above all where it was found with X-rays, which hardly see H and put it too near the atom that it is bonded to.", "Measured: volume 9.94 Å³/atom (293 K, diffraction).", "Measured: volume 9.85 Å³/atom (100 K, diffraction)."], "structure": {"cell": {"a": 17.807, "b": 4.656, "c": 12.819, "beta": 133.5}, "sites": [["C", "8f", 0.0412, 0.0017, 0.2473], ["H", "8f", 0.034, 0.1871, 0.6904], ["H", "8f", 0.0343, 0.193, 0.1918], ["H", "8f", 0.1514, 0.1834, 0.451], ["H", "8f", 0.1517, 0.1881, 0.9489], ["H", "8f", 0.2048, 0.0024, 0.401], ["As", "8f", 0.1661, 0.4746, 0.1547], ["O", "8f", 0.1612, 0.4979, 0.5163], ["O", "8f", 0.2008, 0.0973, 0.1981], ["N", "8f", 0.1438, -0.0003, 0.3956]], "relaxed_in": "r²SCAN+rVV10", "before_relaxation": {"source": "a measured one from the Crystallography Open Database", "space_group": "C2/c", "cell": {"a": 18.191, "b": 4.665, "c": 12.785, "beta": 132.89}, "sites": [["C", "8f", 0.0394, 0.001, 0.2452], ["H", "8f", 0.0312, 0.1675, 0.6936], ["H", "8f", 0.0312, 0.1695, 0.1936], ["H", "8f", 0.1472, 0.1558, 0.4368], ["H", "8f", 0.1478, 0.1557, 0.9361], ["H", "8f", 0.1862, 0.0032, 0.3841], ["As", "8f", 0.1692, 0.4828, 0.1563], ["O", "8f", 0.1631, 0.4989, 0.5174], ["O", "8f", 0.203, 0.1096, 0.2027], ["N", "8f", 0.1401, 0.0011, 0.3898]]}}, "notes_on_the_results": {"notes": ["DFT reaches this structure both by itself and after a learned potential has taken the relaxation's first steps. No distortion of lower symmetry was looked for, except any that an order of spins or orbitals brings, so the crystal may be unstable against one.", "Through its 3 O, As shares corners with 2 As (As–O–As 123°). That count leaves out C and N.", "The strongest bonds, judged by their lengths, form chains and separate C₂H₁₀N₂ groups, and the shortest contact between those is H–O at 1.64 Å. Between atoms other than H it is O–N at 2.69 Å.", "The formation energy is relative to graphite, H₂ molecules, grey As, O₂ molecules and N₂ molecules.", "The relaxed crystal is itself among the listed phases, and the Materials Project or the COD lists a sample in its space group.", "No moments survive from a start with parallel spins.", "The band gap is indirect, from the zone-boundary point k = (1, 0, 0) to Γ. The least direct gap lies at Γ. Here k is in the reciprocal axes of the conventional cell."]}, "run_times": {"relaxation_and_ground_state": ["The learned potential PET-MAD, first guess at the structure, which DFT may not use (40 atoms): 19 s on 4 vCPUs (Intel Xeon).", "r²SCAN+rVV10 single point, 2 runs (40 atoms, 24 k-points, spin-polarised): 11 s each on 16 vCPUs (AMD EPYC).", "r²SCAN+rVV10 relaxation, 4 runs (40 atoms): from 12 s (24 k-points, 7 steps) to 24 s (24 k-points, 12 steps) on 16 vCPUs (AMD EPYC), summing to 66 s.", "r²SCAN+rVV10 single point with band energies, 3 runs (40 atoms, 24 k-points): from 8 s (bands at 26 k-points) to 13 s (bands at 64 k-points) on 16 vCPUs (AMD EPYC), summing to 31 s.", "Together these used 33 vCPU-minutes."]}}